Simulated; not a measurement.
{"formula": "FeSeS", "space_group": "P2/m", "property": "spin–orbit splittings at the band edges", "method": {"name": "r²SCAN with spin–orbit coupling", "program": "dft", "known_error": "In our tests on 11 semiconductors with no atom heavier than tellurium, r²SCAN's split-off energies were typically 5% under the measured ones (in Carrier and Wei, arXiv:cond-mat/0403409), while its gaps are usually too narrow, and its spin splittings have had only one test against measurement (Sakano et al., arXiv:1205.3005)."}, "notes": ["The bands, and so the gap, were made self-consistent with spin–orbit coupling, with no atom moved.", "The crystal has an inversion, which with time reversal keeps every level twofold, so no band's spins are split.", "Coordinates of k are in the reciprocal axes of the conventional cell."], "values": {"r²SCAN_gap_without_the_coupling_eV": 0.81, "r²SCAN_gap_with_the_coupling_eV": 0.81, "valence_top_at": "near k = (0.39, 0, −0.07)", "conduction_bottom_at": "zone-boundary point k = (0, 0.5, 0.5)", "valence_spin_splitting_meV": 0, "valence_spin_splitting_coefficient_α_eV_Å": 0, "conduction_spin_splitting_meV": 0, "conduction_spin_splitting_coefficient_α_eV_Å": 0}, "structure": {"cell": {"a": 4.635, "b": 3.484, "c": 5.59, "beta": 92.2}, "sites": [["Fe", "1a", 0, 0, 0], ["Fe", "1h", 0.5, 0.5, 0.5], ["Se", "2m", 0.2133, 0, 0.6316], ["S", "2n", 0.2896, 0.5, 0.1278]], "relaxed_in": "r²SCAN", "starting_structure": "a calculated one from the Open Quantum Materials Database"}, "ground_state": {"method": "r²SCAN", "program": "dft", "energy_above_hull_meV_per_atom": 60, "magnetic_order": "none"}, "notes_on_the_results": {"notes": ["Without the coupling, neither edge is a threefold level that lies clear of the other bands, so no split-off energy is given.", "The remaining notes are on the crystal's structure and ground state.", "Another structure of this formula, one from Alexandria in space group P2_1/c, lies 34 meV per atom below the crystal.", "At its size, the gap in r²SCAN is typically 20 to 40% too narrow, by our tests, and can be under half the real one."]}, "run_times": {"this_property": ["r²SCAN+SOC single point with band energies (6 atoms, 160 k-points, with a search for the band edges over many further k-points): 8 s on 16 vCPUs (Intel Xeon)."]}}